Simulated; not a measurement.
{"material": "HfB₂ on SiGe(001)", "family": "metallic compounds on silicon and germanium", "design": {"semiconductor": "SiGe", "face": "(001)", "contact": "HfB2"}, "name": "HfB₂ on SiGe(001)", "semiconductor": "SiGe", "semiconductor_face": "(001)", "contact": "HfB2", "contact_structure": "AlB₂ type", "contact_space_group": "P6/mmm", "spin": "none, so any magnetic order is left out", "terminating_element": null, "segregated_element": null, "method": "Periodic cells of alternating semiconductor and contact, each with two interfaces and its own orientation of the contact, which takes the strain. The learned potential PET-MAD chose each cell's endings and arrangement. Our DFT code then relaxed all but the semiconductor's middle in r²SCAN (PAW, 480 eV). A barrier joins r²SCAN's Fermi level to the bulk's HSE06 band edges through the electrostatic potential in that middle, with spin–orbit coupling in the valence edge. It and the interface energy are means of the cell's two interfaces. The interface energy is against the bulk semiconductor and the strained contact, whose strain energy is the learned potential's, at the chemical potentials given, which are in the middle of any range that is left free, and against the pure element for any added atoms. That with no reservoir has each cell at the potentials that favour it least, of those that the two crystals allow. A relaxation has settled once its forces are under 0.12 eV/Å and the next step promises under 0.03 eV, or once they are under 0.35 eV/Å and two steps have gained under 0.03 eV.", "check_against_measurements": {"summary": "This method failed its comparison with measurements on such contacts. Against published barriers of 12 compound contacts on Si and Ge, half of them sputtered nitrides and most with one reading, it was 0.30 eV off (root mean square). The difference between two contacts was 0.36 eV off, which is worse than the 0.26 eV of predicting none, and had the right sign in only 7 of 18 pairs that differ by 0.2 eV or more. Three of the nitrides, including the worst miss, had an amorphous layer at the interface, which the calculation lacks, but it fails without them too. SiGe and interface energies are unchecked. So these values are this method's, and aren't known to be a real contact's.", "properties": {}}, "notes": ["with one cell, the barrier is that of the arrangement found, and another search could give a different one", "every interface is clean and at 0 K; the search lets the outer 3 to 4 Å of each crystal mix, which for a reactive metal can take up most or all of the contact, as that may be only 11 Å thick", "the search is short and can miss the lowest arrangement, and the barriers have no image lowering or band bending", "the k-mesh is shifted to leave out the zone's centre, so states at a band's very edge aren't sampled; a negative barrier means that the Fermi level lies in the band, and its size is rough", "VASP supplied the band edges' small steps from the k-mesh to the true extrema, and the spin–orbit shift", "SiGe is an ordered crystal, which stands for the alloy with equal parts"], "electron_barrier_eV": 0.66, "hole_barrier_eV": 0.37, "hse06_band_gap_eV": 1.03, "interface_energy_J_per_m2": 2.05, "interface_energy_with_no_reservoir_J_per_m2": 3.57, "values_are": "means over the cells", "cells_without_a_result": 0, "barrier_standard_error_eV": 0.14, "barrier_standard_error_is": "from the 0.14 eV by which such a contact's cells usually scatter", "chemical_potentials_against_the_elements_eV": {"Si": 0.01, "Ge": 0.01, "Hf": -1.61, "B": -0.8}, "cells": [{"contact_face": "(0001)", "contact_strains_percent": [2.1, -1.8], "area_angstrom2": 76.9, "formula": "B72Ge36Hf45Si36", "electron_barrier_eV": 0.66, "hole_barrier_eV": 0.37, "interface_energy_J_per_m2": 2.05, "rough_electron_barriers_at_the_semiconductors_upper_and_lower_faces_from_the_field_in_its_middle_eV": [0.54, 0.79], "k_mesh": [6, 2, 1], "largest_force_eV_per_angstrom": 0.06, "relaxation_settled": true, "thickest_mixed_layer_angstrom": 0.0, "contact_atoms": 117, "contact_atoms_over_3.6_angstrom_from_the_semiconductors": 99, "structure_from_the_learned_potential": {"lattice_angstrom": [[3.921, 3.921, 0.0], [-11.762, 7.841, 0.0], [2.802, -4.812, 36.008]], "species": ["B", "B", "B", "B", "B", "B", "B", "B", "B", "B", "B", "B", "B", "B", "B", "B", "B", "B", "Hf", "Hf", "Hf", "Hf", "Hf", "Hf", "Hf", "Hf", "Hf", "Si", "Si", "Si", "Ge", "Si", "Ge", "Ge", "Ge", "Ge", "Ge", "Ge", "Si", "Si", "Si", "Si", "Si", "Ge", "Ge", "Ge", "Ge", "Ge", "Si", "Si", "Si", "Si", "Si", "Ge", "Ge", "Ge", "Ge", "Ge", "Si", "Si", "Si", "Si", "Si", "Ge", "Ge", "Ge", "Ge", "Ge", "Si", "Si", "Si", "Si", "Si", "Ge", "Ge", "Ge", "Ge", "Ge", "Si", "Si", "Si", "Si", "Si", "Ge", "Ge", "Ge", "Ge", "Ge", "Si", "Si", "Si", "Si", "Si", "Si", "Ge", "Si", "Ge", "Ge", "Ge", "Hf", "Hf", "Hf", "Hf", "Hf", "Hf", "Hf", "Hf", "Hf", "B", "B", "B", "B", "B", "B", "B", "B", "B", "B", "B", "B", "B", "B", "B", "B", "B", "B", "Hf", "Hf", "Hf", "Hf", "Hf", "Hf", "Hf", "Hf", "Hf", "B", "B", "B", "B", "B", "B", "B", "B", "B", "B", "B", "B", "B", "B", "B", "B", "B", "B", "Hf", "Hf", "Hf", "Hf", "Hf", "Hf", "Hf", "Hf", "Hf", "B", "B", "B", "B", "B", "B", "B", "B", "B", "B", "B", "B", "B", "B", "B", "B", "B", "B", "Hf", "Hf", "Hf", "Hf", "Hf", "Hf", "Hf", "Hf", "Hf"], "cartesian_positions_angstrom": [[-5.892, 9.22, -12.906], [-2.013, 6.579, -12.904], [-2.876, 3.546, -12.908], [-8.948, 8.335, -12.91], [-1.566, 4.854, -12.906], [-4.615, 3.984, -12.903], [-10.259, 7.023, -12.908], [-2.42, 1.79, -12.901], [-7.21, 7.898, -12.902], [-9.409, 10.086, -12.899], [-3.74, 7.029, -12.893], [-4.167, 8.772, -12.893], [-8.102, 11.392, -12.894], [0.626, 2.679, -12.893], [-5.058, 5.717, -12.882], [-6.769, 6.163, -12.883], [0.193, 4.404, -12.886], [-0.698, 1.357, -12.889], [-0.24, 6.154, -11.272], [-7.657, 9.654, -11.264], [-10.68, 8.766, -11.259], [-1.154, 3.112, -11.242], [-6.358, 4.376, -11.186], [-8.49, 6.585, -11.191], [-3.328, 5.303, -11.19], [-5.471, 7.509, -11.174], [1.921, 3.97, -11.069], [-6.172, 9.712, -9.074], [-9.169, 9.674, -9.056], [-2.648, 2.054, -9.045], [-5.855, 5.896, -9.051], [-1.623, 5.93, -9.046], [0.052, 2.114, -9.112], [1.944, 3.92, -7.76], [-2.06, 3.984, -7.645], [-9.69, 7.745, -7.654], [-1.974, 7.826, -7.614], [-5.86, 7.855, -7.597], [0.021, 0.038, -6.316], [-3.914, 7.844, -6.233], [-7.803, 7.803, -6.208], [-0.023, 3.884, -6.302], [-3.963, 3.96, -6.209], [0.0, 1.96, -4.852], [-7.841, 5.881, -4.852], [-7.841, 9.802, -4.852], [0.0, 5.881, -4.852], [-3.921, 5.881, -4.852], [-5.881, 9.802, -3.465], [-1.96, 5.881, -3.465], [-5.881, 5.881, -3.465], [1.96, 1.96, -3.465], [-1.96, 1.96, -3.465], [-9.802, 7.841, -2.079], [-5.881, 3.921, -2.079], [-5.881, 7.841, -2.079], [1.96, 3.921, -2.079], [-1.96, 3.921, -2.079], [-3.921, 7.841, -0.693], [0.0, 3.921, -0.693], [-3.921, 3.921, -0.693], [-7.841, 7.841, -0.693], [0.0, 0.0, -0.693], [-7.841, 5.881, 0.693], [0.0, 5.881, 0.693], [-3.921, 5.881, 0.693], [-7.841, 9.802, 0.693], [0.0, 1.96, 0.693], [-1.96, 5.881, 2.079], [1.96, 1.96, 2.079], [-1.96, 1.96, 2.079], [-5.881, 5.881, 2.079], [-5.881, 9.802, 2.079], [-5.881, 3.921, 3.465], [1.96, 3.921, 3.465], [-1.96, 3.921, 3.465], [-5.881, 7.841, 3.465], [-9.802, 7.841, 3.465], [0.0, 3.921, 4.852], [-7.841, 7.841, 4.852], [0.0, 0.0, 4.852], [-3.921, 3.921, 4.852], [-3.921, 7.841, 4.852], [0.164, 5.901, 6.162], [-8.005, 9.786, 6.158], [-0.007, 1.949, 6.177], [-3.756, 5.86, 6.315], [-7.97, 5.896, 6.304], [-1.7, 5.831, 7.562], [-1.886, 1.98, 7.606], [-6.118, 9.893, 7.516], [1.876, 1.909, 7.593], [-1.88, 7.697, 8.919], [-4.488, 6.024, 8.681], [-1.249, 3.879, 8.918], [-7.199, 5.665, 8.669], [-5.981, 7.971, 8.866], [1.816, 3.908, 8.87], [-10.408, 7.868, 8.948], [-6.147, 10.017, 10.979], [-3.964, 7.874, 10.897], [-2.682, 2.646, 11.011], [-1.841, 5.718, 10.948], [-9.208, 9.2, 11.025], [0.356, 3.523, 11.098], [-4.84, 4.832, 11.102], [-7.068, 6.996, 11.076], [-0.486, 0.466, 11.059], [-3.101, 4.394, 12.71], [-0.077, 5.27, 12.707], [-4.433, 3.069, 12.709], [-1.393, 3.953, 12.715], [-3.546, 6.145, 12.704], [-2.248, 7.44, 12.714], [-5.284, 6.584, 12.711], [-7.896, 10.486, 12.708], [-6.614, 5.248, 12.714], [-8.346, 5.681, 12.702], [-0.946, 2.215, 12.72], [2.126, 3.09, 12.721], [-8.793, 7.433, 12.708], [1.668, 4.828, 12.718], [-7.463, 8.755, 12.71], [0.812, 1.77, 12.722], [-5.727, 8.302, 12.707], [-10.504, 7.878, 12.712], [-0.498, 0.469, 14.441], [-9.21, 9.182, 14.442], [-2.685, 2.649, 14.441], [0.366, 3.523, 14.441], [-4.859, 4.827, 14.436], [-1.812, 5.7, 14.443], [-7.036, 7.002, 14.437], [-3.988, 7.875, 14.444], [-6.162, 10.052, 14.441], [-7.908, 10.486, 16.177], [-8.78, 7.436, 16.177], [1.674, 4.823, 16.177], [0.804, 1.774, 16.177], [-4.425, 3.082, 16.178], [-1.376, 3.952, 16.178], [-6.601, 5.259, 16.176], [-3.554, 6.129, 16.176], [-5.732, 8.307, 16.176], [-10.515, 7.879, 16.178], [-7.466, 8.75, 16.177], [-0.932, 2.216, 16.178], [2.117, 3.088, 16.177], [-3.111, 4.394, 16.178], [-0.061, 5.266, 16.178], [-5.289, 6.571, 16.177], [-2.238, 7.445, 16.177], [-8.336, 5.701, 16.176], [-0.501, 0.472, 17.913], [-9.214, 9.184, 17.914], [-2.678, 2.65, 17.915], [0.37, 3.521, 17.914], [-4.856, 4.828, 17.914], [-1.807, 5.7, 17.912], [-7.035, 7.006, 17.915], [-3.985, 7.877, 17.91], [-6.164, 10.055, 17.912], [-7.91, 10.488, 19.649], [-8.782, 7.438, 19.648], [1.674, 4.824, 19.649], [0.803, 1.775, 19.649], [-4.421, 3.083, 19.649], [-1.373, 3.954, 19.65], [-6.6, 5.26, 19.647], [-3.549, 6.132, 19.648], [-5.73, 8.31, 19.646], [-10.517, 7.88, 19.649], [-7.466, 8.752, 19.648], [-0.931, 2.218, 19.65], [2.117, 3.088, 19.65], [-3.107, 4.396, 19.649], [-0.058, 5.267, 19.649], [-5.285, 6.574, 19.648], [-2.236, 7.445, 19.649], [-8.337, 5.702, 19.646], [-0.507, 0.475, 21.39], [-9.215, 9.182, 21.385], [-2.675, 2.651, 21.391], [0.37, 3.525, 21.392], [-4.852, 4.833, 21.384], [-1.798, 5.701, 21.389], [-7.035, 7.008, 21.381], [-3.985, 7.882, 21.387], [-6.163, 10.054, 21.388]]}, "structure_relaxed_in_r2scan": {"lattice_angstrom": [[3.921, 3.921, 0.0], [-11.762, 7.841, 0.0], [2.829, -4.811, 36.04]], "species": ["B", "B", "B", "B", "B", "B", "B", "B", "B", "B", "B", "B", "B", "B", "B", "B", "B", "B", "Hf", "Hf", "Hf", "Hf", "Hf", "Hf", "Hf", "Hf", "Hf", "Si", "Si", "Si", "Ge", "Si", "Ge", "Ge", "Ge", "Ge", "Ge", "Ge", "Si", "Si", "Si", "Si", "Si", "Ge", "Ge", "Ge", "Ge", "Ge", "Si", "Si", "Si", "Si", "Si", "Ge", "Ge", "Ge", "Ge", "Ge", "Si", "Si", "Si", "Si", "Si", "Ge", "Ge", "Ge", "Ge", "Ge", "Si", "Si", "Si", "Si", "Si", "Ge", "Ge", "Ge", "Ge", "Ge", "Si", "Si", "Si", "Si", "Si", "Ge", "Ge", "Ge", "Ge", "Ge", "Si", "Si", "Si", "Si", "Si", "Si", "Ge", "Si", "Ge", "Ge", "Ge", "Hf", "Hf", "Hf", "Hf", "Hf", "Hf", "Hf", "Hf", "Hf", "B", "B", "B", "B", "B", "B", "B", "B", "B", "B", "B", "B", "B", "B", "B", "B", "B", "B", "Hf", "Hf", "Hf", "Hf", "Hf", "Hf", "Hf", "Hf", "Hf", "B", "B", "B", "B", "B", "B", "B", "B", "B", "B", "B", "B", "B", "B", "B", "B", "B", "B", "Hf", "Hf", "Hf", "Hf", "Hf", "Hf", "Hf", "Hf", "Hf", "B", "B", "B", "B", "B", "B", "B", "B", "B", "B", "B", "B", "B", "B", "B", "B", "B", "B", "Hf", "Hf", "Hf", "Hf", "Hf", "Hf", "Hf", "Hf", "Hf"], "cartesian_positions_angstrom": [[-5.877, 9.184, -12.889], [-2.007, 6.546, -12.889], [-2.861, 3.509, -12.894], [-8.942, 8.301, -12.895], [-1.554, 4.815, -12.89], [-4.606, 3.949, -12.881], [-10.25, 6.995, -12.892], [-2.402, 1.758, -12.885], [-7.198, 7.861, -12.882], [-9.403, 10.051, -12.886], [-3.734, 6.99, -12.862], [-4.152, 8.741, -12.863], [-8.093, 11.362, -12.875], [0.637, 2.643, -12.87], [-5.042, 5.684, -12.866], [-6.764, 6.127, -12.866], [0.209, 4.368, -12.873], [-0.681, 1.326, -12.871], [-0.238, 6.113, -11.291], [-7.644, 9.619, -11.291], [-10.66, 8.727, -11.211], [-1.147, 3.083, -11.199], [-6.336, 4.357, -11.166], [-8.506, 6.561, -11.158], [-3.301, 5.248, -11.16], [-5.471, 7.455, -11.16], [1.942, 3.943, -11.018], [-6.314, 9.722, -9.022], [-9.029, 9.678, -9.058], [-2.781, 2.089, -9.06], [-5.84, 5.88, -9.013], [-1.55, 5.953, -9.015], [-0.027, 1.962, -9.012], [1.952, 3.923, -7.779], [-2.039, 3.967, -7.643], [-9.726, 7.786, -7.642], [-1.97, 7.824, -7.582], [-5.87, 7.86, -7.586], [-0.002, 0.042, -6.304], [-3.922, 7.844, -6.218], [-7.818, 7.799, -6.2], [-0.008, 3.877, -6.3], [-3.944, 3.96, -6.198], [0.0, 1.96, -4.852], [-7.841, 5.881, -4.852], [-7.841, 9.802, -4.852], [0.0, 5.881, -4.852], [-3.921, 5.881, -4.852], [-5.881, 9.802, -3.465], [-1.96, 5.881, -3.465], [-5.881, 5.881, -3.465], [1.96, 1.96, -3.465], [-1.96, 1.96, -3.465], [-9.802, 7.841, -2.079], [-5.881, 3.921, -2.079], [-5.881, 7.841, -2.079], [1.96, 3.921, -2.079], [-1.96, 3.921, -2.079], [-3.921, 7.841, -0.693], [0.0, 3.921, -0.693], [-3.921, 3.921, -0.693], [-7.841, 7.841, -0.693], [0.0, 0.0, -0.693], [-7.841, 5.881, 0.693], [0.0, 5.881, 0.693], [-3.921, 5.881, 0.693], [-7.841, 9.802, 0.693], [0.0, 1.96, 0.693], [-1.96, 5.881, 2.079], [1.96, 1.96, 2.079], [-1.96, 1.96, 2.079], [-5.881, 5.881, 2.079], [-5.881, 9.802, 2.079], [-5.881, 3.921, 3.465], [1.96, 3.921, 3.465], [-1.96, 3.921, 3.465], [-5.881, 7.841, 3.465], [-9.802, 7.841, 3.465], [0.0, 3.921, 4.852], [-7.841, 7.841, 4.852], [0.0, 0.0, 4.852], [-3.921, 3.921, 4.852], [-3.921, 7.841, 4.852], [0.142, 5.903, 6.15], [-8.0, 9.786, 6.139], [0.001, 1.956, 6.205], [-3.824, 5.861, 6.329], [-7.918, 5.898, 6.314], [-1.744, 5.789, 7.52], [-1.912, 2.005, 7.6], [-6.091, 9.942, 7.458], [1.911, 1.908, 7.605], [-1.833, 7.65, 8.888], [-4.586, 6.072, 8.705], [-1.19, 3.882, 8.913], [-7.196, 5.598, 8.685], [-6.06, 8.051, 8.849], [1.87, 3.919, 8.876], [-10.528, 7.868, 8.92], [-6.099, 10.007, 10.989], [-3.934, 7.844, 10.918], [-2.632, 2.621, 10.979], [-1.787, 5.689, 10.973], [-9.174, 9.154, 10.979], [0.394, 3.484, 11.103], [-4.804, 4.796, 11.081], [-6.995, 6.96, 11.063], [-0.44, 0.45, 11.08], [-3.066, 4.362, 12.707], [-0.034, 5.237, 12.703], [-4.387, 3.044, 12.706], [-1.351, 3.921, 12.715], [-3.502, 6.114, 12.707], [-2.201, 7.411, 12.718], [-5.238, 6.552, 12.714], [-7.851, 10.457, 12.699], [-6.568, 5.217, 12.716], [-8.301, 5.655, 12.704], [-0.905, 2.186, 12.722], [2.172, 3.058, 12.717], [-8.738, 7.408, 12.702], [1.707, 4.797, 12.718], [-7.418, 8.724, 12.7], [0.86, 1.743, 12.72], [-5.685, 8.277, 12.712], [-10.457, 7.851, 12.709], [-0.453, 0.437, 14.455], [-9.165, 9.155, 14.453], [-2.64, 2.618, 14.457], [0.409, 3.494, 14.455], [-4.816, 4.794, 14.457], [-1.769, 5.669, 14.459], [-6.991, 6.977, 14.455], [-3.943, 7.846, 14.46], [-6.118, 10.023, 14.453], [-7.866, 10.458, 16.194], [-8.738, 7.408, 16.195], [1.715, 4.794, 16.194], [0.846, 1.744, 16.194], [-4.384, 3.052, 16.195], [-1.335, 3.922, 16.193], [-6.561, 5.23, 16.194], [-3.512, 6.1, 16.195], [-5.689, 8.278, 16.193], [-10.473, 7.85, 16.191], [-7.423, 8.721, 16.193], [-0.892, 2.186, 16.195], [2.159, 3.057, 16.195], [-3.07, 4.365, 16.196], [-0.021, 5.234, 16.195], [-5.247, 6.542, 16.196], [-2.198, 7.415, 16.195], [-8.295, 5.672, 16.195], [-0.459, 0.441, 17.934], [-9.173, 9.153, 17.936], [-2.636, 2.619, 17.936], [0.412, 3.49, 17.934], [-4.815, 4.796, 17.933], [-1.768, 5.667, 17.934], [-6.993, 6.977, 17.932], [-3.943, 7.848, 17.936], [-6.122, 10.023, 17.934], [-7.87, 10.457, 19.674], [-8.74, 7.408, 19.675], [1.714, 4.793, 19.676], [0.842, 1.745, 19.674], [-4.38, 3.053, 19.675], [-1.334, 3.923, 19.676], [-6.56, 5.23, 19.675], [-3.51, 6.102, 19.674], [-5.69, 8.279, 19.675], [-10.478, 7.849, 19.674], [-7.428, 8.721, 19.675], [-0.892, 2.186, 19.676], [2.155, 3.057, 19.675], [-3.068, 4.365, 19.675], [-0.02, 5.237, 19.677], [-5.247, 6.542, 19.675], [-2.197, 7.414, 19.675], [-8.298, 5.672, 19.675], [-0.467, 0.443, 21.413], [-9.176, 9.15, 21.41], [-2.636, 2.618, 21.419], [0.41, 3.492, 21.42], [-4.811, 4.8, 21.411], [-1.759, 5.666, 21.413], [-6.995, 6.976, 21.408], [-3.945, 7.852, 21.413], [-6.123, 10.02, 21.414]]}}], "notes_on_the_results": {"notes": ["the search could add or remove atoms at the chemical potentials given, as if from a reservoir, and the interface energy includes what that gained; had the two crystals been their only source, with pure elements left over, the same cells would give 3.57 J/m², or less if those elements reacted in turn"]}, "run_times": ["structure search with the learned potential PET-MAD, 7 runs (114 to 237 atoms): 633 to 1,300 s each on 16 vCPUs (AMD EPYC).", "r²SCAN relaxation in our DFT code (189 atoms): 815 s on 16 vCPUs (AMD EPYC).", "r²SCAN single point in our DFT code (189 atoms): 1,469 s on 16 vCPUs (Intel Xeon)."]}